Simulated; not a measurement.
{"formula": "YPtSi", "space_group": "I4_1md", "property": "orbital make-up of the electronic states", "method": {"name": "r²SCAN, with Löwdin's projections of the states", "program": "our DFT code", "known_error": "In our tests on 61 crystals, our DFT code and VASP agreed within 0.05 eV on a centre and 1 point on a share nine times in ten, but another choice of orbitals often changes a share by 10 to 60% of itself, and typically moves a centre by 0.1 eV, or by 0.3 for an early metal's d and 0.7 for a metal's p."}, "notes": ["Our DFT code projects the states on free atoms' orbitals, made orthogonal by Löwdin's method, and our own script averages over energy, so counts and shares are approximate.", "A shell's centre is the mean energy of the middle 80% of its filled states, over all its element's atoms, and its marks are the means around their 10% and 90% points. Its count includes its share of the bonds, so a formally empty shell has one too.", "Energies are from the Fermi level, and states are counted down to −12 eV, or −17 for Y 4d and Si 3p. A shell may have gaps between its marks, so its centre is a mean and needn't be a level. Weight in a distant band can pull a mark far out, and the centre too.", "Densities of states are of both spins, and are converged to about 5%, except beside narrow peaks and in dips. Those at the Fermi level are averaged over about 0.1 eV, so beside a steep edge they take in its tail.", "The rest of the states lies in shells that aren't named, such as most elements' outer s, or in no orbital, as between the atoms. Most metals' empty p shells aren't projected on, so their neighbours' counts and shares take in part of that weight.", "The d shell of Y is wide enough to take in part of the neighbours' states, so its weight in the filled states and at the Fermi level can be too high.", "These states are calculated without spin–orbit coupling, which would split Pt 5d."], "caution": "The crystal's structure or ground state is in some doubt; see the notes after the results.", "structure": {"cell": {"a": 4.105, "c": 14.263}, "sites": [["Y", "4a", 0, 0, 0], ["Pt", "4a", 0, 0, 0.414], ["Si", "4a", 0, 0, 0.581]], "relaxed_in": "r²SCAN", "starting_structure": "a calculated one from the Alexandria database"}, "values": {"filled_shells": {"Y 4d": {"electrons_per_atom": 1.9, "centre_eV": -2.7, "lower_mark_eV": -7.2, "upper_mark_eV": -0.3}, "Pt 5d": {"electrons_per_atom": 9.0, "centre_eV": -4.04, "lower_mark_eV": -5.6, "upper_mark_eV": -2.3}, "Si 3p": {"electrons_per_atom": 3.1, "centre_eV": -3.19, "lower_mark_eV": -5.8, "upper_mark_eV": -0.5}}, "states_at_the_fermi_level_per_eV_per_atom": 0.52, "mean_states_per_eV_per_atom_in_ranges_from_the_fermi_level": {"−1.5 to 0 eV": 0.57, "−0.3 to 0 eV": 0.61, "0 to 0.3 eV": 0.51, "0 to 1.5 eV": 0.52}, "shares_at_the_fermi_level_percent": {"Y 4d": 41, "Si 3p": 30, "Pt 5d": 16, "the rest": 13}, "states_at_the_fermi_level_per_eV_per_atom_of_its_element": {"Y 4d": 0.64, "Pt 5d": 0.25, "Si 3p": 0.47}}, "ground_state": {"method": "r²SCAN", "program": "our DFT code", "energy_above_hull_meV_per_atom": 13, "magnetic_order": "none"}, "notes_on_the_results": {"notes": ["Within 1.5 eV of the Fermi level the density of states, per eV and atom and averaged over about 0.1 eV, is highest (0.70) at −0.80 eV. Within 1.5 eV of the Fermi level it is lowest (0.41) at −1.10 eV.", "The remaining notes are on the crystal's structure and ground state.", "The crystal lies 13 meV per atom above another structure of this formula, one built by analogy with a form of YPdSi, in space group Pmmn."]}, "run_times": {"this_property": ["Our DFT code, r²SCAN single point with density of states (6 atoms, 9×9×9 k-mesh, 17×17×17 k-mesh for the density of states): 14 s on 16 vCPUs (AMD EPYC)."]}}